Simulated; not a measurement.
{"formula": "BaTiO3", "space_group": "R3m", "property": "core-level shift in X-ray photoemission", "of": {"line": "Ba 3d", "reference": "barium, in space group 229"}, "method": {"name": "r²SCAN without spin–orbit coupling, with a core electron taken out of one atom in a supercell of 80 atoms, and the valence electrons relaxed (ΔSCF). Our own script subtracts the reference crystal's result", "program": "VASP 6.6.1, with our DFT code and pydefect 0.10.1 for a charged supercell's images", "known_error": "In our tests on 16 lines of oxides with a gap, 11 shifts were 0.4 to 1.5 eV above the measured ones, by 1.1 on average, and the others, which were Ti's and those of the narrow-gap Bi₂O₂Se, were up to 0.8 below them."}, "notes": ["The hole leaves the supercell charged. The screening part includes a correction of +0.39 eV for its periodic images, with the electrons' permittivity of 4.9 to 5.4 that our DFT code gives in r²SCAN.", "Counted from the valence band's top, as the known error's measurements of such crystals are too, a shift tells as much of that top as of the atom's charge. Counted from the Fermi level, as most spectra are, the line would lie higher by up to that top's real distance from the conduction band. The top is r²SCAN's, whose error differs between kinds of state, so a small shift between two crystals with unlike tops may be the functional's.", "A positive shift is a higher binding energy than the reference's. The initial-state part is from the level's depth in the ground state, and the screening part is positive where the hole is screened less well than in the reference. Satellites, vibrations and surfaces are left out.", "The level's depth is from the crystal's own cell, and the screening part from two runs of the supercell with the same settings, with the hole and without. There the hole's atom is a species of its own, and the others may have softer PAW files.", "The reference was calculated at its measured structure.", "The remaining notes are on the crystal's structure and ground state.", "The gap in r²SCAN is typically 20 to 30% too narrow, by our tests."], "values": {"binding_energy_from_the_valence_band_top_eV": 777.21, "binding_energy_shift_eV": -3.29, "initial_state_part_eV": -5.05, "screening_part_eV": 1.76, "counted_from": "the valence band's top", "reference_counted_from": "the Fermi level"}, "structure": {"cell": {"a": 5.68, "c": 6.994}, "sites": [["Ba", "3a", 0, 0, 0], ["Ti", "3a", 0, 0, 0.4865], ["O", "9b", 0.1635, 0.8365, 0.3496]], "relaxed_in": "r²SCAN", "starting_structure": "a measured one from the Crystallography Open Database"}, "ground_state": {"method": "r²SCAN", "program": "our DFT code", "energy_above_hull_meV_per_atom": 0, "magnetic_order": "none"}, "run_times": {"this_property": ["Our DFT code, r²SCAN DFPT permittivity and Born charges with their ground state (5 atoms, 250 k-points, 250-point k-mesh for the density and further k-points of its own for the field's response): 8 s on 4 vCPUs (AMD EPYC).", "pydefect, image-charge correction: 2 s on 4 vCPUs (AMD EPYC).", "Its runs, timed or not, include those on its reference."]}}